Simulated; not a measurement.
{"formula": "CoMnFeO4", "space_group": "P4_122", "property": "Bader charges", "method": {"name": "r²SCAN+U (U = 2.3 eV on Co, 1.7 eV on Mn and 2.5 eV on Fe), with Bader's analysis of the density", "program": "our DFT code", "known_error": "In our tests on over 100 crystals, our DFT code's and VASP's mean charges of an element differed by 0.01 e in the median, and by about 0.3 e at most, in perchlorates, where our DFT code's match a calculation with all the electrons."}, "notes": ["A Bader charge is not an oxidation state: in a salt it's usually smaller, and in an alloy it also counts how the atoms share the space.", "Our own script averages the atoms' charges, and gives any maximum of the density on a bond between two like atoms of a non-metal or metalloid to those atoms.", "The remaining notes are on the crystal's structure and ground state.", "In our tests on oxides, the gap in r²SCAN with a U missed measured ones by 0.5 eV on average, and was about as often too wide as too narrow.", "r²SCAN+U can choose the wrong magnetic order, or give one to a crystal that really has none."], "caution": "The crystal's structure or ground state is in some doubt; see the notes after the results.", "structure": {"cell": {"a": 5.856, "c": 8.82}, "sites": [["Co", "4c", 0.2462, 0.2462, 0.375], ["Mn", "4a", 0, 0.2524, 0], ["Fe", "4b", 0.5, 0.2493, 0], ["O", "8d", 0.0285, 0.2443, 0.7516], ["O", "8d", 0.2453, 0.4825, 0.9873]], "relaxed_in": "r²SCAN+U (U = 2.3 eV on Co, 1.7 eV on Mn and 2.5 eV on Fe)", "starting_structure": "a calculated one from the Open Quantum Materials Database"}, "values": {"mean_charges_e": {"Co": 1.38, "Mn": 1.82, "Fe": 1.91, "O": -1.28}, "mean_basin_volumes_Å3": {"Co": 11.2, "Mn": 7.8, "Fe": 7.5, "O": 12.3}}, "ground_state": {"method": "r²SCAN+U", "program": "our DFT code", "energy_above_hull_meV_per_atom": 23, "magnetic_order": "ferrimagnetic", "kind_of_order_is_decided_in_this_method": false}, "notes_on_the_results": {"notes": ["The remaining notes are on the crystal's structure and ground state.", "The magnetic order is undecided, since the lowest states are too close to rank with confidence.", "In rougher runs, whose k-points may differ, another magnetic order lies only 0.9 meV per Co or Mn or Fe atom above the one that is given, and has a gap in r²SCAN+U that is about 0.4 eV wider."]}, "run_times": {"this_property": ["Our DFT code, r²SCAN+U single point with Bader charges (28 atoms, 150 k-points, spin-polarised): 69 s on 16 vCPUs (AMD EPYC)."]}}